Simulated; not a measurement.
{"series": "A film of a wurtzite-type crystal (0001), 8 cation planes thick, at the polar bulk's lattice, between Ti-ended TiN(111) electrodes, with 1/3 N added for each outermost cation at the top face", "what_changes": "the film", "about": "These values are gathered from the members' own records, and the series may have further members that aren't given here. A pair of members is compared in the methods that have both. The methods disagree on it if two put it in opposite orders, each by more than any stated margin, and it's otherwise too close to tell if one is within that margin. Signs are counted likewise. A percentage is null where the mean size is within the margin. Agreement between methods doesn't show that they're right.", "quantities": [{"quantity": "the electron barrier at the top electrode, with the polarisation pointing towards it, with HSE06's band edges, in eV", "methods_and_checks": ["Each is a shorted, periodic stack at 0 K, relaxed in r²SCAN+rVV10 in VASP from one domain, with interfaces that the learned potential PET-MAD proposed. The other methods are single points on that structure. The electrodes are strained onto the film, by amounts and in cells that can differ between members. An alloy is one ordered arrangement. A stack with an electrode of pure Fe, Co or Ni has collinear spin, and any other has no spin, even if it's magnetic. A barrier is the distance from the Fermi level to the film's band edge, extrapolated to its outermost cations along the straight line of the electrostatic potential at its middle's atoms, whose slope is the field. In a polar (001) fluorite that line is fitted with a tail from each face, which falls to 31% a plane, so its field is the one that the middle would have without the faces' distortions. The values with HSE06's edges are r²SCAN+rVV10's, moved by HSE06's shift of the edge in the film's bulk, so for one bulk their changes are r²SCAN+rVV10's own. These ideal interfaces miss our marks against measured ones, which are rough, oxidised and full of defects. Our 52 barriers with HSE06's edges are a mean of 0.6 eV (28%) off, counting three that we couldn't calculate as wholly wrong, and their changes between electrodes 0.47 eV (94%), with 71% of signs right. In GaN the Fermi level always came out too near the valence band, by up to 1.2 eV. In our own tests, HSE06 in the whole stack differed from its edges alone by a mean of 0.15 eV, and by up to 0.7 (25%). An electrode twice as thick moved two stacks' barriers by up to 0.07 eV (3%), and Quantum ESPRESSO matched VASP's PBEsol barriers to a mean of 0.01 eV (under 1%). Faces of nearly the same energy can have very different barriers, and the search can miss a lower one. Between HfO₂, Hf₀.₅Zr₀.₅O₂ and ZrO₂ on one electrode, beyond the usual shift between those films, 30% of the barriers differed by over 0.25 eV (14% of their mean), and the worst by 2.5 eV, which can reverse the change on switching. So such a difference may come from the face that was found, and not from the film or electrode."], "members": [{"member": "AlN", "note": "Its cell has 25 Å², with an electrode strained by up to 4%. The film is reconstructed at the face that the polarisation points towards, which can move a barrier by several tenths of an eV. It has doubts on spin.", "HSE06's edges on r²SCAN+rVV10's line-up": 3.11}, {"member": "Al₀.₆₇Sc₀.₃₃N", "note": "Its cell has 28 Å², with an electrode strained by up to 6%. ", "HSE06's edges on r²SCAN+rVV10's line-up": 1.98}]}, {"quantity": "the electron barrier at the top electrode, with the polarisation pointing towards it, in eV", "methods_and_checks": ["Each is a shorted, periodic stack at 0 K, relaxed in r²SCAN+rVV10 in VASP from one domain, with interfaces that the learned potential PET-MAD proposed. The other methods are single points on that structure. The electrodes are strained onto the film, by amounts and in cells that can differ between members. An alloy is one ordered arrangement. A stack with an electrode of pure Fe, Co or Ni has collinear spin, and any other has no spin, even if it's magnetic. A barrier is the distance from the Fermi level to the film's band edge, extrapolated to its outermost cations along the straight line of the electrostatic potential at its middle's atoms, whose slope is the field. In a polar (001) fluorite that line is fitted with a tail from each face, which falls to 31% a plane, so its field is the one that the middle would have without the faces' distortions. These ideal interfaces miss our marks against measured ones, which are rough, oxidised and full of defects. Our 52 barriers with HSE06's edges are a mean of 0.6 eV (28%) off, counting three that we couldn't calculate as wholly wrong, and their changes between electrodes 0.47 eV (94%), with 71% of signs right. In GaN the Fermi level always came out too near the valence band, by up to 1.2 eV. In our own tests, HSE06 in the whole stack differed from its edges alone by a mean of 0.15 eV, and by up to 0.7 (25%). An electrode twice as thick moved two stacks' barriers by up to 0.07 eV (3%), and Quantum ESPRESSO matched VASP's PBEsol barriers to a mean of 0.01 eV (under 1%). Faces of nearly the same energy can have very different barriers, and the search can miss a lower one. Between HfO₂, Hf₀.₅Zr₀.₅O₂ and ZrO₂ on one electrode, beyond the usual shift between those films, 30% of the barriers differed by over 0.25 eV (14% of their mean), and the worst by 2.5 eV, which can reverse the change on switching. So such a difference may come from the face that was found, and not from the film or electrode."], "members": [{"member": "AlN", "note": "Its cell has 25 Å², with an electrode strained by up to 4%. The film is reconstructed at the face that the polarisation points towards, which can move a barrier by several tenths of an eV. It has doubts on spin.", "r²SCAN+rVV10": 3.01, "PBEsol": 2.61, "LDA": 2.71, "RPBE": 2.68, "TASK": 3.75}, {"member": "Al₀.₆₇Sc₀.₃₃N", "note": "Its cell has 28 Å², with an electrode strained by up to 6%. ", "r²SCAN+rVV10": 1.64, "PBEsol": 1.35, "LDA": 1.29, "RPBE": 1.47, "TASK": 1.99}], "agreement": {"margin": 0.05, "all methods": {"on_each_member's_sign": {"agree": 2, "disagree": 0}, "on_each_pair's_order": {"agree": 1, "disagree": 0}}, "PBEsol against r²SCAN+rVV10": {"on_each_member's_sign": {"agree": 2, "disagree": 0}, "on_each_pair's_order": {"agree": 1, "disagree": 0}, "mean_difference": -0.345, "mean_absolute_difference_as_percent_of_the_mean_size": 14.8, "mean_absolute_difference_in_changes_between_members_as_percent_of_their_mean_size": 8.0}, "LDA against r²SCAN+rVV10": {"on_each_member's_sign": {"agree": 2, "disagree": 0}, "on_each_pair's_order": {"agree": 1, "disagree": 0}, "mean_difference": -0.325, "mean_absolute_difference_as_percent_of_the_mean_size": 14.0, "mean_absolute_difference_in_changes_between_members_as_percent_of_their_mean_size": 3.6}, "RPBE against r²SCAN+rVV10": {"on_each_member's_sign": {"agree": 2, "disagree": 0}, "on_each_pair's_order": {"agree": 1, "disagree": 0}, "mean_difference": -0.25, "mean_absolute_difference_as_percent_of_the_mean_size": 10.8, "mean_absolute_difference_in_changes_between_members_as_percent_of_their_mean_size": 11.7}, "TASK against r²SCAN+rVV10": {"on_each_member's_sign": {"agree": 2, "disagree": 0}, "on_each_pair's_order": {"agree": 1, "disagree": 0}, "mean_difference": 0.545, "mean_absolute_difference_as_percent_of_the_mean_size": 23.4, "mean_absolute_difference_in_changes_between_members_as_percent_of_their_mean_size": 28.5}}}, {"quantity": "the electron barrier at the top electrode, with the polarisation pointing away from it, with HSE06's band edges, in eV", "methods_and_checks": ["Each is a shorted, periodic stack at 0 K, relaxed in r²SCAN+rVV10 in VASP from one domain, with interfaces that the learned potential PET-MAD proposed. The other methods are single points on that structure. The electrodes are strained onto the film, by amounts and in cells that can differ between members. An alloy is one ordered arrangement. A stack with an electrode of pure Fe, Co or Ni has collinear spin, and any other has no spin, even if it's magnetic. A barrier is the distance from the Fermi level to the film's band edge, extrapolated to its outermost cations along the straight line of the electrostatic potential at its middle's atoms, whose slope is the field. In a polar (001) fluorite that line is fitted with a tail from each face, which falls to 31% a plane, so its field is the one that the middle would have without the faces' distortions. The values with HSE06's edges are r²SCAN+rVV10's, moved by HSE06's shift of the edge in the film's bulk, so for one bulk their changes are r²SCAN+rVV10's own. These ideal interfaces miss our marks against measured ones, which are rough, oxidised and full of defects. Our 52 barriers with HSE06's edges are a mean of 0.6 eV (28%) off, counting three that we couldn't calculate as wholly wrong, and their changes between electrodes 0.47 eV (94%), with 71% of signs right. In GaN the Fermi level always came out too near the valence band, by up to 1.2 eV. In our own tests, HSE06 in the whole stack differed from its edges alone by a mean of 0.15 eV, and by up to 0.7 (25%). An electrode twice as thick moved two stacks' barriers by up to 0.07 eV (3%), and Quantum ESPRESSO matched VASP's PBEsol barriers to a mean of 0.01 eV (under 1%). Faces of nearly the same energy can have very different barriers, and the search can miss a lower one. Between HfO₂, Hf₀.₅Zr₀.₅O₂ and ZrO₂ on one electrode, beyond the usual shift between those films, 30% of the barriers differed by over 0.25 eV (14% of their mean), and the worst by 2.5 eV, which can reverse the change on switching. So such a difference may come from the face that was found, and not from the film or electrode."], "members": [{"member": "AlN", "note": "Its cell has 25 Å², with an electrode strained by up to 4%. The film is reconstructed at the face that the polarisation points towards, which can move a barrier by several tenths of an eV. It has doubts on spin.", "HSE06's edges on r²SCAN+rVV10's line-up": 3.07}, {"member": "Al₀.₆₇Sc₀.₃₃N", "note": "Its cell has 28 Å², with an electrode strained by up to 6%. ", "HSE06's edges on r²SCAN+rVV10's line-up": -0.04}]}, {"quantity": "the electron barrier at the top electrode, with the polarisation pointing away from it, in eV", "methods_and_checks": ["Each is a shorted, periodic stack at 0 K, relaxed in r²SCAN+rVV10 in VASP from one domain, with interfaces that the learned potential PET-MAD proposed. The other methods are single points on that structure. The electrodes are strained onto the film, by amounts and in cells that can differ between members. An alloy is one ordered arrangement. A stack with an electrode of pure Fe, Co or Ni has collinear spin, and any other has no spin, even if it's magnetic. A barrier is the distance from the Fermi level to the film's band edge, extrapolated to its outermost cations along the straight line of the electrostatic potential at its middle's atoms, whose slope is the field. In a polar (001) fluorite that line is fitted with a tail from each face, which falls to 31% a plane, so its field is the one that the middle would have without the faces' distortions. These ideal interfaces miss our marks against measured ones, which are rough, oxidised and full of defects. Our 52 barriers with HSE06's edges are a mean of 0.6 eV (28%) off, counting three that we couldn't calculate as wholly wrong, and their changes between electrodes 0.47 eV (94%), with 71% of signs right. In GaN the Fermi level always came out too near the valence band, by up to 1.2 eV. In our own tests, HSE06 in the whole stack differed from its edges alone by a mean of 0.15 eV, and by up to 0.7 (25%). An electrode twice as thick moved two stacks' barriers by up to 0.07 eV (3%), and Quantum ESPRESSO matched VASP's PBEsol barriers to a mean of 0.01 eV (under 1%). Faces of nearly the same energy can have very different barriers, and the search can miss a lower one. Between HfO₂, Hf₀.₅Zr₀.₅O₂ and ZrO₂ on one electrode, beyond the usual shift between those films, 30% of the barriers differed by over 0.25 eV (14% of their mean), and the worst by 2.5 eV, which can reverse the change on switching. So such a difference may come from the face that was found, and not from the film or electrode."], "members": [{"member": "AlN", "note": "Its cell has 25 Å², with an electrode strained by up to 4%. The film is reconstructed at the face that the polarisation points towards, which can move a barrier by several tenths of an eV. It has doubts on spin.", "r²SCAN+rVV10": 2.97, "PBEsol": 2.54, "LDA": 2.66, "RPBE": 2.6, "TASK": 3.71}, {"member": "Al₀.₆₇Sc₀.₃₃N", "note": "Its cell has 28 Å², with an electrode strained by up to 6%. ", "r²SCAN+rVV10": -0.37, "PBEsol": -0.42, "LDA": -0.44, "RPBE": -0.37, "TASK": -0.25}], "agreement": {"margin": 0.05, "all methods": {"on_each_member's_sign": {"agree": 2, "disagree": 0}, "on_each_pair's_order": {"agree": 1, "disagree": 0}}, "PBEsol against r²SCAN+rVV10": {"on_each_member's_sign": {"agree": 2, "disagree": 0}, "on_each_pair's_order": {"agree": 1, "disagree": 0}, "mean_difference": -0.24, "mean_absolute_difference_as_percent_of_the_mean_size": 14.4, "mean_absolute_difference_in_changes_between_members_as_percent_of_their_mean_size": 11.4}, "LDA against r²SCAN+rVV10": {"on_each_member's_sign": {"agree": 2, "disagree": 0}, "on_each_pair's_order": {"agree": 1, "disagree": 0}, "mean_difference": -0.19, "mean_absolute_difference_as_percent_of_the_mean_size": 11.4, "mean_absolute_difference_in_changes_between_members_as_percent_of_their_mean_size": 7.2}, "RPBE against r²SCAN+rVV10": {"on_each_member's_sign": {"agree": 2, "disagree": 0}, "on_each_pair's_order": {"agree": 1, "disagree": 0}, "mean_difference": -0.185, "mean_absolute_difference_as_percent_of_the_mean_size": 11.1, "mean_absolute_difference_in_changes_between_members_as_percent_of_their_mean_size": 11.1}, "TASK against r²SCAN+rVV10": {"on_each_member's_sign": {"agree": 2, "disagree": 0}, "on_each_pair's_order": {"agree": 1, "disagree": 0}, "mean_difference": 0.43, "mean_absolute_difference_as_percent_of_the_mean_size": 25.7, "mean_absolute_difference_in_changes_between_members_as_percent_of_their_mean_size": 18.6}}}, {"quantity": "the upward polarisation in the film's middle, as a share of the bulk's at the same strain, after relaxing from the upward state", "methods_and_checks": ["Each is a shorted, periodic stack at 0 K, relaxed in r²SCAN+rVV10 in VASP from one domain, with interfaces that the learned potential PET-MAD proposed. The other methods are single points on that structure. The electrodes are strained onto the film, by amounts and in cells that can differ between members. An alloy is one ordered arrangement. A stack with an electrode of pure Fe, Co or Ni has collinear spin, and any other has no spin, even if it's magnetic. The barriers' changes on switching also miss our mark. Eight are a mean of 0.7 eV (130%) from measured ones, which is worse than guessing no change. SrRuO₃'s screening length on BaTiO₃ is 2.1 and 3.4 times two measured ones. An electrode twice as thick moved two stacks' changes by 0.05 eV (14 and 10%). Faces of nearly the same energy can have very different barriers, and the search can miss a lower one. Between HfO₂, Hf₀.₅Zr₀.₅O₂ and ZrO₂ on one electrode, beyond the usual shift between those films, 30% of the barriers differed by over 0.25 eV (14% of their mean), and the worst by 2.5 eV, which can reverse the change on switching. So such a difference may come from the face that was found, and not from the film or electrode."], "members": [{"member": "AlN", "note": "Its cell has 25 Å², with an electrode strained by up to 4%. The film is reconstructed at the face that the polarisation points towards, which can move a barrier by several tenths of an eV. It has doubts on spin.", "r²SCAN+rVV10": 1.02}, {"member": "Al₀.₆₇Sc₀.₃₃N", "note": "Its cell has 28 Å², with an electrode strained by up to 6%. ", "r²SCAN+rVV10": 1.05}]}, {"quantity": "the downward polarisation in the film's middle, as a share of the bulk's at the same strain, after relaxing from the downward state", "methods_and_checks": ["Each is a shorted, periodic stack at 0 K, relaxed in r²SCAN+rVV10 in VASP from one domain, with interfaces that the learned potential PET-MAD proposed. The other methods are single points on that structure. The electrodes are strained onto the film, by amounts and in cells that can differ between members. An alloy is one ordered arrangement. A stack with an electrode of pure Fe, Co or Ni has collinear spin, and any other has no spin, even if it's magnetic. The barriers' changes on switching also miss our mark. Eight are a mean of 0.7 eV (130%) from measured ones, which is worse than guessing no change. SrRuO₃'s screening length on BaTiO₃ is 2.1 and 3.4 times two measured ones. An electrode twice as thick moved two stacks' changes by 0.05 eV (14 and 10%). Faces of nearly the same energy can have very different barriers, and the search can miss a lower one. Between HfO₂, Hf₀.₅Zr₀.₅O₂ and ZrO₂ on one electrode, beyond the usual shift between those films, 30% of the barriers differed by over 0.25 eV (14% of their mean), and the worst by 2.5 eV, which can reverse the change on switching. So such a difference may come from the face that was found, and not from the film or electrode."], "members": [{"member": "AlN", "note": "Its cell has 25 Å², with an electrode strained by up to 4%. The film is reconstructed at the face that the polarisation points towards, which can move a barrier by several tenths of an eV. It has doubts on spin.", "r²SCAN+rVV10": 0.99}, {"member": "Al₀.₆₇Sc₀.₃₃N", "note": "Its cell has 28 Å², with an electrode strained by up to 6%. ", "r²SCAN+rVV10": 1.1}]}, {"quantity": "the top electrode's electron barrier with the polarisation pointing away from it, less that with it pointing towards it, in eV", "methods_and_checks": ["Each is a shorted, periodic stack at 0 K, relaxed in r²SCAN+rVV10 in VASP from one domain, with interfaces that the learned potential PET-MAD proposed. The other methods are single points on that structure. The electrodes are strained onto the film, by amounts and in cells that can differ between members. An alloy is one ordered arrangement. A stack with an electrode of pure Fe, Co or Ni has collinear spin, and any other has no spin, even if it's magnetic. A barrier is the distance from the Fermi level to the film's band edge, extrapolated to its outermost cations along the straight line of the electrostatic potential at its middle's atoms, whose slope is the field. In a polar (001) fluorite that line is fitted with a tail from each face, which falls to 31% a plane, so its field is the one that the middle would have without the faces' distortions. A cubic electrode on a perovskite starts from one registry in both polarities, and otherwise each polarity has its own lowest interfaces. A change in their bonding can outweigh the imperfect screening, and reverse the sign. The barriers' changes on switching also miss our mark. Eight are a mean of 0.7 eV (130%) from measured ones, which is worse than guessing no change. SrRuO₃'s screening length on BaTiO₃ is 2.1 and 3.4 times two measured ones. An electrode twice as thick moved two stacks' changes by 0.05 eV (14 and 10%). Faces of nearly the same energy can have very different barriers, and the search can miss a lower one. Between HfO₂, Hf₀.₅Zr₀.₅O₂ and ZrO₂ on one electrode, beyond the usual shift between those films, 30% of the barriers differed by over 0.25 eV (14% of their mean), and the worst by 2.5 eV, which can reverse the change on switching. So such a difference may come from the face that was found, and not from the film or electrode."], "members": [{"member": "AlN", "note": "Its cell has 25 Å², with an electrode strained by up to 4%. The film is reconstructed at the face that the polarisation points towards, which can move a barrier by several tenths of an eV. It has doubts on spin.", "r²SCAN+rVV10": -0.04, "PBEsol": -0.07, "LDA": -0.05, "RPBE": -0.08, "TASK": -0.03}, {"member": "Al₀.₆₇Sc₀.₃₃N", "note": "Its cell has 28 Å², with an electrode strained by up to 6%. ", "r²SCAN+rVV10": -2.02, "PBEsol": -1.77, "LDA": -1.73, "RPBE": -1.84, "TASK": -2.24}], "agreement": {"margin": 0.05, "all methods": {"on_each_member's_sign": {"agree": 1, "disagree": 0, "too_close_to_tell": 1}, "on_each_pair's_order": {"agree": 1, "disagree": 0}}, "PBEsol against r²SCAN+rVV10": {"on_each_member's_sign": {"agree": 1, "disagree": 0, "too_close_to_tell": 1}, "on_each_pair's_order": {"agree": 1, "disagree": 0}, "mean_difference": 0.11, "mean_absolute_difference_as_percent_of_the_mean_size": 13.6, "mean_absolute_difference_in_changes_between_members_as_percent_of_their_mean_size": 14.1}, "LDA against r²SCAN+rVV10": {"on_each_member's_sign": {"agree": 1, "disagree": 0, "too_close_to_tell": 1}, "on_each_pair's_order": {"agree": 1, "disagree": 0}, "mean_difference": 0.14, "mean_absolute_difference_as_percent_of_the_mean_size": 14.6, "mean_absolute_difference_in_changes_between_members_as_percent_of_their_mean_size": 15.2}, "RPBE against r²SCAN+rVV10": {"on_each_member's_sign": {"agree": 1, "disagree": 0, "too_close_to_tell": 1}, "on_each_pair's_order": {"agree": 1, "disagree": 0}, "mean_difference": 0.07, "mean_absolute_difference_as_percent_of_the_mean_size": 10.7, "mean_absolute_difference_in_changes_between_members_as_percent_of_their_mean_size": 11.1}, "TASK against r²SCAN+rVV10": {"on_each_member's_sign": {"agree": 1, "disagree": 0, "too_close_to_tell": 1}, "on_each_pair's_order": {"agree": 1, "disagree": 0}, "mean_difference": -0.105, "mean_absolute_difference_as_percent_of_the_mean_size": 11.2, "mean_absolute_difference_in_changes_between_members_as_percent_of_their_mean_size": 11.6}}}, {"quantity": "the top electrode's effective screening length, in Å", "methods_and_checks": ["Each is a shorted, periodic stack at 0 K, relaxed in r²SCAN+rVV10 in VASP from one domain, with interfaces that the learned potential PET-MAD proposed. The other methods are single points on that structure. The electrodes are strained onto the film, by amounts and in cells that can differ between members. An alloy is one ordered arrangement. A stack with an electrode of pure Fe, Co or Ni has collinear spin, and any other has no spin, even if it's magnetic. A barrier is the distance from the Fermi level to the film's band edge, extrapolated to its outermost cations along the straight line of the electrostatic potential at its middle's atoms, whose slope is the field. In a polar (001) fluorite that line is fitted with a tail from each face, which falls to 31% a plane, so its field is the one that the middle would have without the faces' distortions. The effective screening length is ε₀ times the barrier's change on switching, over the displacement field's. A cubic electrode on a perovskite starts from one registry in both polarities, and otherwise each polarity has its own lowest interfaces. A change in their bonding can outweigh the imperfect screening, and reverse the sign. The barriers' changes on switching also miss our mark. Eight are a mean of 0.7 eV (130%) from measured ones, which is worse than guessing no change. SrRuO₃'s screening length on BaTiO₃ is 2.1 and 3.4 times two measured ones. An electrode twice as thick moved two stacks' changes by 0.05 eV (14 and 10%). Faces of nearly the same energy can have very different barriers, and the search can miss a lower one. Between HfO₂, Hf₀.₅Zr₀.₅O₂ and ZrO₂ on one electrode, beyond the usual shift between those films, 30% of the barriers differed by over 0.25 eV (14% of their mean), and the worst by 2.5 eV, which can reverse the change on switching. So such a difference may come from the face that was found, and not from the film or electrode."], "members": [{"member": "AlN", "note": "Its cell has 25 Å², with an electrode strained by up to 4%. The film is reconstructed at the face that the polarisation points towards, which can move a barrier by several tenths of an eV. It has doubts on spin.", "r²SCAN+rVV10": -0.001}, {"member": "Al₀.₆₇Sc₀.₃₃N", "note": "Its cell has 28 Å², with an electrode strained by up to 6%. ", "r²SCAN+rVV10": -0.075}]}, {"quantity": "the built-in voltage, as the top's electron barrier less the bottom's at no displacement field, in V", "methods_and_checks": ["Each is a shorted, periodic stack at 0 K, relaxed in r²SCAN+rVV10 in VASP from one domain, with interfaces that the learned potential PET-MAD proposed. The other methods are single points on that structure. The electrodes are strained onto the film, by amounts and in cells that can differ between members. An alloy is one ordered arrangement. A stack with an electrode of pure Fe, Co or Ni has collinear spin, and any other has no spin, even if it's magnetic. A barrier is the distance from the Fermi level to the film's band edge, extrapolated to its outermost cations along the straight line of the electrostatic potential at its middle's atoms, whose slope is the field. In a polar (001) fluorite that line is fitted with a tail from each face, which falls to 31% a plane, so its field is the one that the middle would have without the faces' distortions. The four built-in voltages that we checked against measurements were a mean of 1.3 V (about 190%) off, and two had the wrong sign. Faces of nearly the same energy can have very different barriers, and the search can miss a lower one. Between HfO₂, Hf₀.₅Zr₀.₅O₂ and ZrO₂ on one electrode, beyond the usual shift between those films, 30% of the barriers differed by over 0.25 eV (14% of their mean), and the worst by 2.5 eV, which can reverse the change on switching. So such a difference may come from the face that was found, and not from the film or electrode."], "members": [{"member": "AlN", "note": "Its cell has 25 Å², with an electrode strained by up to 4%. The film is reconstructed at the face that the polarisation points towards, which can move a barrier by several tenths of an eV. It has doubts on spin.", "r²SCAN+rVV10": 0.68, "PBEsol": 0.62, "LDA": 0.62, "RPBE": 0.62, "TASK": 0.72}, {"member": "Al₀.₆₇Sc₀.₃₃N", "note": "Its cell has 28 Å², with an electrode strained by up to 6%. ", "r²SCAN+rVV10": -0.54, "PBEsol": -0.51, "LDA": -0.51, "RPBE": -0.52, "TASK": -0.58}], "agreement": {"margin": 0.05, "all methods": {"on_each_member's_sign": {"agree": 2, "disagree": 0}, "on_each_pair's_order": {"agree": 1, "disagree": 0}}, "PBEsol against r²SCAN+rVV10": {"on_each_member's_sign": {"agree": 2, "disagree": 0}, "on_each_pair's_order": {"agree": 1, "disagree": 0}, "mean_difference": -0.015, "mean_absolute_difference_as_percent_of_the_mean_size": 7.4, "mean_absolute_difference_in_changes_between_members_as_percent_of_their_mean_size": 7.4}, "LDA against r²SCAN+rVV10": {"on_each_member's_sign": {"agree": 2, "disagree": 0}, "on_each_pair's_order": {"agree": 1, "disagree": 0}, "mean_difference": -0.015, "mean_absolute_difference_as_percent_of_the_mean_size": 7.4, "mean_absolute_difference_in_changes_between_members_as_percent_of_their_mean_size": 7.4}, "RPBE against r²SCAN+rVV10": {"on_each_member's_sign": {"agree": 2, "disagree": 0}, "on_each_pair's_order": {"agree": 1, "disagree": 0}, "mean_difference": -0.02, "mean_absolute_difference_as_percent_of_the_mean_size": 6.6, "mean_absolute_difference_in_changes_between_members_as_percent_of_their_mean_size": 6.6}, "TASK against r²SCAN+rVV10": {"on_each_member's_sign": {"agree": 2, "disagree": 0}, "on_each_pair's_order": {"agree": 1, "disagree": 0}, "mean_difference": 0.0, "mean_absolute_difference_as_percent_of_the_mean_size": 6.6, "mean_absolute_difference_in_changes_between_members_as_percent_of_their_mean_size": 6.6}}}, {"quantity": "the energy polarised upwards less downwards, in J/m²", "methods_and_checks": ["Each is a shorted, periodic stack at 0 K, relaxed in r²SCAN+rVV10 in VASP from one domain, with interfaces that the learned potential PET-MAD proposed. The other methods are single points on that structure. The electrodes are strained onto the film, by amounts and in cells that can differ between members. An alloy is one ordered arrangement. A stack with an electrode of pure Fe, Co or Ni has collinear spin, and any other has no spin, even if it's magnetic. These energies have no measured values to be checked against. Faces of nearly the same energy can have very different barriers, and the search can miss a lower one. Between HfO₂, Hf₀.₅Zr₀.₅O₂ and ZrO₂ on one electrode, beyond the usual shift between those films, 30% of the barriers differed by over 0.25 eV (14% of their mean), and the worst by 2.5 eV, which can reverse the change on switching. So such a difference may come from the face that was found, and not from the film or electrode."], "members": [{"member": "AlN", "note": "Its cell has 25 Å², with an electrode strained by up to 4%. The film is reconstructed at the face that the polarisation points towards, which can move a barrier by several tenths of an eV. It has doubts on spin.", "r²SCAN+rVV10": -1.59, "PBEsol": -1.68, "LDA": -1.71, "RPBE": -1.78}, {"member": "Al₀.₆₇Sc₀.₃₃N", "note": "Its cell has 28 Å², with an electrode strained by up to 6%. ", "r²SCAN+rVV10": -0.67, "PBEsol": -0.59, "LDA": -0.56, "RPBE": -0.77}], "agreement": {"margin": 0.03, "all methods": {"on_each_member's_sign": {"agree": 2, "disagree": 0}, "on_each_pair's_order": {"agree": 1, "disagree": 0}}, "PBEsol against r²SCAN+rVV10": {"on_each_member's_sign": {"agree": 2, "disagree": 0}, "on_each_pair's_order": {"agree": 1, "disagree": 0}, "mean_difference": -0.005, "mean_absolute_difference_as_percent_of_the_mean_size": 7.5, "mean_absolute_difference_in_changes_between_members_as_percent_of_their_mean_size": 18.5}, "LDA against r²SCAN+rVV10": {"on_each_member's_sign": {"agree": 2, "disagree": 0}, "on_each_pair's_order": {"agree": 1, "disagree": 0}, "mean_difference": -0.005, "mean_absolute_difference_as_percent_of_the_mean_size": 10.2, "mean_absolute_difference_in_changes_between_members_as_percent_of_their_mean_size": 25.0}, "RPBE against r²SCAN+rVV10": {"on_each_member's_sign": {"agree": 2, "disagree": 0}, "on_each_pair's_order": {"agree": 1, "disagree": 0}, "mean_difference": -0.145, "mean_absolute_difference_as_percent_of_the_mean_size": 12.8, "mean_absolute_difference_in_changes_between_members_as_percent_of_their_mean_size": 9.8}}}, {"quantity": "the energy of the change, with the film polarised upwards, in eV for each atom or OH added, removed or replaced, against the gases' molecules", "methods_and_checks": ["Each is a shorted, periodic stack at 0 K, relaxed in r²SCAN+rVV10 in VASP from one domain, with interfaces that the learned potential PET-MAD proposed. The other methods are single points on that structure. The electrodes are strained onto the film, by amounts and in cells that can differ between members. An alloy is one ordered arrangement. A stack with an electrode of pure Fe, Co or Ni has collinear spin, and any other has no spin, even if it's magnetic. These energies have no measured values to be checked against. Faces of nearly the same energy can have very different barriers, and the search can miss a lower one. Between HfO₂, Hf₀.₅Zr₀.₅O₂ and ZrO₂ on one electrode, beyond the usual shift between those films, 30% of the barriers differed by over 0.25 eV (14% of their mean), and the worst by 2.5 eV, which can reverse the change on switching. So such a difference may come from the face that was found, and not from the film or electrode."], "members": [{"member": "AlN", "note": "Its cell has 25 Å², with an electrode strained by up to 4%. The film is reconstructed at the face that the polarisation points towards, which can move a barrier by several tenths of an eV. It has doubts on spin.", "r²SCAN+rVV10": -2.19, "PBEsol": -1.87, "LDA": -2.23, "RPBE": -1.47}, {"member": "Al₀.₆₇Sc₀.₃₃N", "note": "Its cell has 28 Å², with an electrode strained by up to 6%. ", "r²SCAN+rVV10": -2.47, "PBEsol": -2.08, "LDA": -2.44, "RPBE": -1.67}], "agreement": {"margin": 0.05, "all methods": {"on_each_member's_sign": {"agree": 2, "disagree": 0}, "on_each_pair's_order": {"agree": 1, "disagree": 0}}, "PBEsol against r²SCAN+rVV10": {"on_each_member's_sign": {"agree": 2, "disagree": 0}, "on_each_pair's_order": {"agree": 1, "disagree": 0}, "mean_difference": 0.355, "mean_absolute_difference_as_percent_of_the_mean_size": 15.2, "mean_absolute_difference_in_changes_between_members_as_percent_of_their_mean_size": 25.0}, "LDA against r²SCAN+rVV10": {"on_each_member's_sign": {"agree": 2, "disagree": 0}, "on_each_pair's_order": {"agree": 1, "disagree": 0}, "mean_difference": -0.005, "mean_absolute_difference_as_percent_of_the_mean_size": 1.5, "mean_absolute_difference_in_changes_between_members_as_percent_of_their_mean_size": 25.0}, "RPBE against r²SCAN+rVV10": {"on_each_member's_sign": {"agree": 2, "disagree": 0}, "on_each_pair's_order": {"agree": 1, "disagree": 0}, "mean_difference": 0.76, "mean_absolute_difference_as_percent_of_the_mean_size": 32.6, "mean_absolute_difference_in_changes_between_members_as_percent_of_their_mean_size": 28.6}}}, {"quantity": "the energy of the change, with the film polarised downwards, in eV for each atom or OH added, removed or replaced, against the gases' molecules", "methods_and_checks": ["Each is a shorted, periodic stack at 0 K, relaxed in r²SCAN+rVV10 in VASP from one domain, with interfaces that the learned potential PET-MAD proposed. The other methods are single points on that structure. The electrodes are strained onto the film, by amounts and in cells that can differ between members. An alloy is one ordered arrangement. A stack with an electrode of pure Fe, Co or Ni has collinear spin, and any other has no spin, even if it's magnetic. These energies have no measured values to be checked against. Faces of nearly the same energy can have very different barriers, and the search can miss a lower one. Between HfO₂, Hf₀.₅Zr₀.₅O₂ and ZrO₂ on one electrode, beyond the usual shift between those films, 30% of the barriers differed by over 0.25 eV (14% of their mean), and the worst by 2.5 eV, which can reverse the change on switching. So such a difference may come from the face that was found, and not from the film or electrode."], "members": [{"member": "AlN", "note": "Its cell has 25 Å², with an electrode strained by up to 4%. The film is reconstructed at the face that the polarisation points towards, which can move a barrier by several tenths of an eV. It has doubts on spin.", "r²SCAN+rVV10": 0.29, "PBEsol": 0.75, "LDA": 0.44, "RPBE": 1.3}, {"member": "Al₀.₆₇Sc₀.₃₃N", "note": "Its cell has 28 Å², with an electrode strained by up to 6%. ", "r²SCAN+rVV10": -1.3, "PBEsol": -1.06, "LDA": -1.48, "RPBE": -0.35}], "agreement": {"margin": 0.05, "all methods": {"on_each_member's_sign": {"agree": 2, "disagree": 0}, "on_each_pair's_order": {"agree": 1, "disagree": 0}}, "PBEsol against r²SCAN+rVV10": {"on_each_member's_sign": {"agree": 2, "disagree": 0}, "on_each_pair's_order": {"agree": 1, "disagree": 0}, "mean_difference": 0.35, "mean_absolute_difference_as_percent_of_the_mean_size": 44.0, "mean_absolute_difference_in_changes_between_members_as_percent_of_their_mean_size": 13.8}, "LDA against r²SCAN+rVV10": {"on_each_member's_sign": {"agree": 2, "disagree": 0}, "on_each_pair's_order": {"agree": 1, "disagree": 0}, "mean_difference": -0.015, "mean_absolute_difference_as_percent_of_the_mean_size": 20.8, "mean_absolute_difference_in_changes_between_members_as_percent_of_their_mean_size": 20.8}, "RPBE against r²SCAN+rVV10": {"on_each_member's_sign": {"agree": 2, "disagree": 0}, "on_each_pair's_order": {"agree": 1, "disagree": 0}, "mean_difference": 0.98, "mean_absolute_difference_as_percent_of_the_mean_size": 123.3, "mean_absolute_difference_in_changes_between_members_as_percent_of_their_mean_size": 3.8}}}]}